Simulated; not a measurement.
{"formula": "SrMg2Ga2", "space_group": "I4/mmm", "property": "relaxed structure and formation energy", "method": {"name": "r²SCAN", "program": "dft", "known_error": "On alloys and other crystals with few anions or none in our tests, it missed measured formation enthalpies by 0.05 eV per atom and volumes by 1.5% on average. Its competing phases and elements may have used any of our builds. Put on one zero, their energies agreed within 0.13 meV per atom in nine of ten, but about one magnetic run in fifty ended in another state."}, "notes": ["A learned potential took the relaxation's first steps, and DFT finished it. No distortion of lower symmetry was looked for, except any that an order of spins or orbitals brings, so the crystal may be unstable against one.", "The hull is built from a list of measured and predicted phases of these elements, in the same method. Most of those were relaxed by a learned potential and then loosely by DFT, which in a few left the potential's cell as it was.", "The states at the Fermi level are averaged over about 0.1 eV.", "The formation energy is relative to fcc Sr (ferromagnetic in r²SCAN, unlike the real metal; the moments lower that metal by about 8 meV per Sr atom), hcp Mg and α-Ga.", "Our list of phases has no other structure of this formula, so none was compared."], "values": {"formation_energy_eV_per_atom": -0.39, "energy_above_hull_meV_per_atom": 0, "cohesive_energy_eV_per_atom": 2.57, "band_gap_eV": 0.0, "states_at_fermi_level_per_eV_per_atom": 0.42, "unenhanced_sommerfeld_coefficient_mJ_per_K2_per_mol_of_atoms": 0.99, "density_g_per_cm3": 3.81, "volume_Å3_per_atom": 24.04, "magnetic_order": "none", "dimensions_of_bonding": 3, "is_polar": false, "nearest_neighbours_Å": {"Ga–Ga": 2.49, "Mg–Ga": 2.82, "Sr–Ga": 3.45}, "neighbours": {"Sr": "8 Ga at 3.45 Å and 8 Mg at 3.69 Å", "Mg": "4 Ga at 2.82 Å, 4 Mg at 3.21 Å and 4 Sr at 3.69 Å [distorted cuboctahedron]", "Ga": "1 Ga at 2.49 Å, 4 Mg at 2.82 Å and 4 Sr at 3.45 Å"}, "lowest_mixture_of_other_formulas": [{"formula": "SrMg5Ga2", "space_group": "Immm", "share_of_atoms": 0.64, "formation_energy_eV_per_atom": -0.243, "structure_is_from": "Alexandria"}, {"formula": "SrGa2", "space_group": "P6/mmm", "share_of_atoms": 0.36, "formation_energy_eV_per_atom": -0.602, "structure_is_from": "the Materials Project"}], "energy_above_that_mixture_meV_per_atom": -18}, "structure": {"cell": {"a": 4.543, "c": 11.651}, "sites": [["Sr", "2a", 0, 0, 0], ["Mg", "4d", 0, 0.5, 0.25], ["Ga", "4e", 0, 0, 0.393]], "relaxed_in": "r²SCAN", "before_relaxation": {"source": "a calculated one from the Open Quantum Materials Database", "space_group": "I4/mmm", "cell": {"a": 4.551, "c": 11.734}, "sites": [["Sr", "2a", 0, 0, 0], ["Mg", "4d", 0, 0.5, 0.25], ["Ga", "4e", 0, 0, 0.3924]]}}, "notes_on_the_results": {"notes": ["The relaxed crystal is itself among the listed phases, one from OQMD.", "No moments survive from a start with parallel spins."]}, "run_times": {"relaxation_and_ground_state": ["The learned potential PET-MAD, first guess at the structure, which DFT may not use (5 atoms): 14 s on 4 vCPUs (AMD EPYC).", "r²SCAN single point, 2 runs (5 atoms): 7 s (75 k-points, spin-polarised) and 15 s (864 k-points) on 4 vCPUs.", "r²SCAN relaxation (5 atoms, 400 k-points, 5 steps): 15 s on 4 vCPUs (Intel Xeon).", "r²SCAN relaxation (5 atoms, 864 k-points, 5 steps): 10 s on 16 vCPUs (AMD EPYC).", "r²SCAN single point, 2 runs (5 atoms, 256 k-points, light settings): 5 s and 9 s (spin-polarised) on 4 vCPUs (AMD EPYC).", "r²SCAN single point with band energies (5 atoms, 400 k-points, bands at 153 k-points): 11 s on 4 vCPUs (AMD EPYC).", "Together these used 7.7 vCPU-minutes."]}}